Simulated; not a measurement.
{"formula": "BaHgSn", "space_group": "P6_3/mmc", "property": "relaxed structure and formation energy", "method": {"name": "r²SCAN", "program": "our DFT code", "known_error": "On alloys and other crystals with few anions or none in our tests, it missed measured formation enthalpies by 0.05 eV per atom and volumes by 1.5% on average. Its competing phases and elements may have used one too. Put on one zero, their energies agreed within 0.13 meV per atom in nine of ten, but about one magnetic run in fifty ended in another state."}, "notes": ["A learned potential took the relaxation's first steps, and DFT finished it. No distortion of lower symmetry was looked for, except any that an order of spins or orbitals brings, so the crystal may be unstable against one.", "The values with spin–orbit coupling rest on a further run, with no atom moved. All the others leave it out. In our tests on six compounds, our DFT code and VASP differed by 0.01 eV per atom on average in the coupling's effect on the formation energy.", "The hull is built from a list of measured and predicted phases of these elements, in the same method. Most of those were relaxed by a learned potential and then loosely by DFT, which in a few left the potential's cell as it was.", "The states at the Fermi level are averaged over about 0.1 eV.", "r²SCAN puts grey tin, the reference for Sn, about 0.1 eV per atom too far below white tin, the metal (against the real difference in Mehl et al., arXiv:2010.07168). So a metal's formation energy can be about 0.1 eV too high for each Sn atom, as our fit to measured intermetallics also finds, with a wide scatter. That changes its energy above the hull only where elemental Sn is a competing phase."], "structure": {"cell": {"a": 4.944, "c": 9.69}, "sites": [["Ba", "2a", 0, 0, 0], ["Hg", "2c", "1/3", "2/3", 0.25], ["Sn", "2d", "1/3", "2/3", 0.75]], "relaxed_in": "r²SCAN", "before_relaxation": {"source": "a measured one from the Crystallography Open Database", "space_group": "P6_3/mmc", "cell": {"a": 4.862, "c": 9.721}, "sites": [["Ba", "2a", 0, 0, 0], ["Hg", "2c", "1/3", "2/3", 0.25], ["Sn", "2d", "1/3", "2/3", 0.75]]}}, "values": {"formation_energy_eV_per_atom": -0.7, "energy_above_hull_meV_per_atom": 0, "cohesive_energy_eV_per_atom": 2.62, "band_gap_eV": 0.0, "states_at_fermi_level_per_eV_per_atom": 0.09, "unenhanced_sommerfeld_coefficient_mJ_per_K2_per_mol_of_atoms": 0.2, "density_g_per_cm3": 7.39, "volume_Å3_per_atom": 34.19, "magnetic_order": "none", "formation_energy_with_spin_orbit_eV_per_atom": -0.734, "band_gap_with_spin_orbit_eV": 0.0, "states_at_fermi_level_with_spin_orbit_per_eV_per_atom": 0.08, "dimensions_of_bonding": 3, "is_polar": false, "nearest_neighbours_Å": {"Hg–Sn": 2.85, "Ba–Hg": 3.74}, "neighbours": {"Ba": "6 Hg at 3.74 Å and 6 Sn at 3.74 Å", "Hg": "3 Sn at 2.85 Å and 6 Ba at 3.74 Å", "Sn": "3 Hg at 2.85 Å and 6 Ba at 3.74 Å"}, "lowest_mixture_of_other_formulas": [{"formula": "Ba3Hg2Sn4", "space_group": "C2/m", "share_of_atoms": 0.5, "formation_energy_eV_per_atom": -0.686, "structure_is_from": "Alexandria"}, {"formula": "Ba3Hg4Sn2", "space_group": "C2/m", "share_of_atoms": 0.5, "formation_energy_eV_per_atom": -0.657, "structure_is_from": "Alexandria"}], "energy_above_that_mixture_meV_per_atom": -28}, "measured": ["Measured at an unlisted temperature: a = 4.862 Å and c = 9.721 Å (Merlo et al., Journal of Alloys and Compounds 196, 145, 1993; COD 1527795). The relaxed volume is 3.1% larger.", "Measured: volume 33.17 Å³/atom (diffraction)."], "notes_on_the_results": {"notes": ["The formation energy is relative to bcc Ba, solid Hg and grey Sn.", "Another structure of this formula, one built by analogy with a form of SrHgSn, in space group P6_3mc, lies 1 meV per atom above the crystal, which counts as a tie, and has nearly the same volume.", "The relaxed crystal is itself among the listed phases, one from the Materials Project, and the Materials Project or the COD lists a sample in its space group.", "No lower state came from starting with parallel spins.", "It has no gap, as the valence and conduction bands overlap, by at least 0.27 eV.", "With spin–orbit coupling it has no gap, as the valence and conduction bands overlap by at least 0.19 eV. Without it there is none, as they overlap by at least 0.27 eV. The two overlaps come from different k-points, so a change in them needn't all be the coupling's."]}, "run_times": {"relaxation_and_ground_state": ["Our DFT code, r²SCAN single point, 6 runs (6 atoms): from 6 s (75 k-points, spin-polarised) to 12 s (256 k-points) on 4 vCPUs, summing to 54 s.", "Our DFT code, r²SCAN relaxation (6 atoms, 108 k-points, 5 steps): 10 s on 4 vCPUs (AMD EPYC).", "Our DFT code, r²SCAN relaxation (6 atoms, 500 k-points, 4 steps): 8 s on 16 vCPUs (AMD EPYC).", "Our DFT code, r²SCAN single point with band energies, 3 runs (6 atoms, 256 k-points): from 11 s (bands at 34 k-points) to 19 s (bands at 110 k-points) on 4 vCPUs (AMD EPYC), summing to 41 s.", "Our DFT code, r²SCAN single point with band energies (6 atoms, 256 k-points, bands at 311 k-points): 11 s on 16 vCPUs (AMD EPYC).", "Our DFT code, r²SCAN single point with density of states (6 atoms, 108 k-points, 864-point k-mesh for the density of states): 10 s on 4 vCPUs (AMD EPYC).", "Our DFT code, r²SCAN+SOC single point with density of states (6 atoms, 108 k-points, 864-point k-mesh for the density of states): 36 s on 16 vCPUs (AMD EPYC).", "Our DFT code, r²SCAN+SOC single point with band energies (6 atoms, 108 k-points, bands at 10 k-points): 15 s on 4 vCPUs (AMD EPYC).", "Together these used 23 vCPU-minutes."]}}